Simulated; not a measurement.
{"material": "amorphous SiO₂/largely crystalline HfO₂ with an oxide layer of 75% Tl and 25% Ti", "family": "dipole layers between amorphous silica and largely crystalline hafnia", "design": {"dopant": "Tl", "codopant": "Ti", "share": 25}, "added_cations_1e14_per_cm2": {"Ti": 1.81, "Tl": 5.44}, "method": "Learned potentials made this structure. NEP89 quenched the two films, and PET-MAD relaxed them, and then, with every mass set to 25 u, melted the middle of the stack at 5000 K, held it at 3200 K for 4.5 ps, cooled it to 1400 K in 9 ps and then to 100 K, and relaxed it. r²SCAN at 500 eV (PAW, Γ point, dipole correction) then relaxed it for up to 12 steps, towards 0.12 eV/Å. Atoms tagged 0 stayed where the potentials put them, and those tagged 2 moved as one body. The undoped stacks' and crystalline oxides' values were calculated beforehand in the DFT code, with the same PAW files. A threshold shift is the vacuum step of a blank, which is the same stack with a layer of HfO₂, less this stack's.", "check_against_measurements": "This method missed its check: for six elements, differences between mean shifts were 0.32 V off, where 0.25 was allowed and predicting no change gives 0.44. That supports a large change's direction, and not its size. The other quantities are unchecked. Measured with Ti alone, in other stacks: about +0.25 V for 1 nm of its oxide (Maeng et al., Applied Physics Letters 96, 082905, 2010). No measured shift was compared for Tl.", "limits": "There is no silicon channel, gate metal or fixed charge, and the layer was put at the interface by hand. The potentials have no explicit long-range electrostatics. PET-MAD's energies favour large dipoles more than r²SCAN's do, so it probably exaggerates differences between layers. The slab's free faces can set its gap. The melt's height is fixed by an assumed volume for each oxide, which the added thickness mostly repeats.", "note": "This is one small glass. Its step scatters from glass to glass by 0.6 to 1.2 V, depending on the layer, so only the mean of many is a prediction. A state's shares are as the DFT code divides it among the atoms, and another division would give other shares.", "zero_of_the_shifts": "The blank only adds HfO₂ to HfO₂, which should shift nothing, yet its vacuum step lies 0.26 ± 0.05 V from that of the stack with no layer, for an unknown cause. So the zero of these shifts is unsure by about that much, and those from the blank were mostly more negative than the measured ones.", "threshold_shift_of_all_cells_V": {"mean": -0.962, "standard_error": 0.072, "cells": 125, "mean_from_the_stack_with_no_layer": -0.69}, "r2SCAN": {"vacuum_step_hafnia_less_silica_eV": -0.497, "slab_gap_eV": 2.896, "highest_filled_state_shares": {"Si": 0.0, "O": 0.94, "Hf": 0.05, "Tl": 0.01, "Ti": 0.0}, "lowest_empty_state_shares": {"Si": 0.0, "O": 0.22, "Hf": 0.05, "Tl": 0.08, "Ti": 0.65}, "threshold_shift_V": -0.664, "largest_force_left_eV_per_angstrom": 0.068, "dopants": {"Ti": {"effective_coordination_number": 5.1, "oxygen_bond_angstrom": 1.916, "share_of_its_oxygens_on_Si": 0.11, "share_of_its_oxygens_on_Hf": 0.89}, "Tl": {"effective_coordination_number": 3.47, "oxygen_bond_angstrom": 2.59, "share_of_its_oxygens_on_Si": 0.18, "share_of_its_oxygens_on_Hf": 0.88}}, "Si_O_Si_bridges": 46, "oxygens_on_one_Si": 4, "O_O_bonds": 0}, "structure_from_the_learned_potentials": {"cell_angstrom": [10.5, 10.5, 30.0], "elements": "Si Si O O Si O Si O Si Si O O O O O O Si O O Si O O Si O O O O O Si O O O O Si O O Si Si O O Si O Si Si O O Si Si O O O O O O Si O O O O O O O Si O O Si O Si Si O O Si O O O O O O Hf O Hf O O O Hf O O O O O O O Hf O O Hf O O O Hf O Hf Hf Hf Hf O Hf O Hf Hf O Hf O O O O O Hf O O Hf Hf O O Hf Hf O O O O O O O O O Hf Hf O O O Hf O Hf Hf Tl Tl Tl Tl O Tl O O O O Tl O Ti O Ti", "tags": "010100001110000111011110010011111110011000011100010101100011100111101110222111122111211111221222111121221221211221212112212121111211122211211112111111111111111", "positions_angstrom": [[4.026, 0.804, 6.398], [8.029, 3.952, 12.188], [7.85, 9.579, 5.552], [7.697, 6.862, 10.065], [6.425, 9.243, 6.31], [7.815, 1.216, 8.766], [9.622, 6.257, 6.227], [5.628, 2.714, 9.045], [4.726, 7.925, 10.796], [2.758, 2.555, 10.781], [1.349, 5.465, 11.852], [0.784, 2.546, 5.707], [5.471, 4.987, 5.758], [0.204, 5.222, 5.527], [9.85, 6.064, 7.846], [5.186, 7.502, 9.313], [6.862, 2.013, 9.866], [1.837, 10.08, 9.945], [6.724, 6.075, 7.819], [6.366, 6.41, 9.286], [10.383, 4.393, 9.958], [3.621, 3.882, 10.48], [0.457, 4.155, 11.461], [9.876, 7.841, 5.88], [8.093, 5.905, 5.718], [4.404, 9.49, 10.601], [2.8, 4.302, 5.646], [1.184, 4.244, 7.72], [7.486, 7.038, 11.667], [6.18, 0.936, 10.879], [1.601, 6.266, 9.357], [2.237, 2.07, 9.35], [7.55, 3.445, 13.64], [4.748, 4.043, 9.326], [5.749, 5.104, 10.0], [3.598, 0.368, 7.932], [8.024, 10.09, 8.676], [1.898, 6.669, 10.898], [5.947, 7.6, 11.842], [4.524, 2.376, 6.242], [1.084, 0.961, 6.01], [5.212, 10.276, 5.926], [9.383, 9.387, 6.122], [8.771, 9.677, 11.772], [9.654, 3.905, 12.337], [3.678, 1.434, 11.466], [1.238, 4.073, 6.108], [2.177, 0.593, 8.72], [4.113, 4.438, 7.899], [4.922, 10.191, 12.941], [6.049, 7.687, 5.911], [3.433, 7.044, 11.222], [2.629, 0.649, 5.53], [8.234, 9.648, 10.218], [4.827, 0.296, 11.442], [6.734, 9.429, 7.912], [9.28, 9.691, 7.727], [1.032, 0.646, 7.598], [7.592, 3.107, 10.858], [1.464, 2.902, 11.684], [1.011, 7.951, 11.249], [10.432, 10.447, 5.429], [4.257, 4.004, 6.342], [8.142, 0.066, 12.914], [7.641, 5.548, 12.278], [1.303, 9.529, 11.388], [10.352, 10.135, 11.714], [0.467, 5.274, 8.74], [3.522, 9.868, 13.772], [8.582, 8.077, 12.234], [2.323, 9.716, 12.65], [6.55, 6.152, 6.225], [5.345, 9.825, 23.759], [7.81, 8.406, 22.417], [2.795, 9.949, 23.872], [1.223, 3.04, 20.188], [6.521, 10.246, 20.162], [10.488, 1.215, 21.792], [4.091, 0.905, 16.495], [10.318, 9.976, 23.915], [9.646, 1.402, 23.562], [7.14, 8.34, 18.554], [0.081, 8.283, 21.895], [6.583, 6.432, 20.164], [9.414, 4.74, 23.43], [7.854, 6.055, 15.996], [6.475, 2.914, 20.121], [1.227, 6.519, 20.043], [9.272, 3.234, 19.503], [0.035, 4.895, 21.745], [2.906, 6.606, 23.8], [7.835, 4.554, 22.246], [2.554, 3.068, 18.435], [0.41, 3.065, 23.709], [8.279, 6.432, 23.89], [6.566, 10.01, 22.189], [8.103, 10.045, 16.137], [1.218, 10.256, 20.035], [5.361, 8.25, 21.689], [8.542, 4.371, 15.214], [5.374, 1.35, 21.954], [2.654, 6.284, 18.552], [4.05, 8.288, 23.311], [1.74, 3.061, 22.183], [7.291, 6.417, 17.852], [2.562, 8.315, 21.896], [1.451, 10.012, 22.266], [3.297, 8.278, 18.615], [4.102, 1.102, 23.563], [5.221, 8.097, 19.658], [2.735, 9.924, 16.949], [9.472, 8.081, 23.467], [0.219, 6.492, 23.771], [3.531, 1.18, 18.52], [2.64, 4.853, 21.956], [1.282, 4.718, 18.159], [5.627, 1.792, 24.571], [10.437, 4.901, 19.64], [8.64, 0.894, 18.712], [8.497, 3.012, 24.271], [6.776, 6.38, 22.373], [10.409, 1.471, 19.571], [7.885, 0.922, 22.842], [8.246, 3.006, 16.533], [4.169, 4.989, 23.465], [5.24, 4.677, 19.83], [3.856, 4.701, 18.202], [4.066, 9.966, 20.128], [9.082, 6.028, 18.75], [3.326, 3.066, 23.634], [5.293, 9.734, 16.953], [6.544, 4.574, 18.164], [3.905, 3.064, 20.078], [5.398, 6.818, 23.747], [2.58, 1.197, 22.042], [1.533, 6.516, 22.202], [5.108, 1.368, 19.909], [3.261, 2.738, 16.519], [5.858, 4.345, 24.251], [6.041, 1.488, 17.922], [7.176, 10.177, 17.775], [4.068, 6.427, 20.023], [7.628, 2.8, 18.418], [6.687, 2.859, 23.332], [9.803, 9.376, 14.794], [4.654, 4.79, 15.807], [0.756, 2.082, 15.349], [1.203, 6.425, 14.591], [3.326, 0.689, 14.663], [9.71, 8.408, 19.51], [3.776, 8.58, 14.723], [2.665, 6.887, 16.604], [5.316, 4.888, 21.86], [10.432, 4.443, 15.106], [6.723, 1.021, 14.51], [5.241, 7.104, 17.448], [2.685, 10.032, 18.921], [0.979, 1.717, 17.982], [3.919, 8.268, 16.6]]}, "structure_after_r2SCAN": {"cell_angstrom": [10.5, 10.5, 30.0], "elements": "Si Si O O Si O Si O Si Si O O O O O O Si O O Si O O Si O O O O O Si O O O O Si O O Si Si O O Si O Si Si O O Si Si O O O O O O Si O O O O O O O Si O O Si O Si Si O O Si O O O O O O Hf O Hf O O O Hf O O O O O O O Hf O O Hf O O O Hf O Hf Hf Hf Hf O Hf O Hf Hf O Hf O O O O O Hf O O Hf Hf O O Hf Hf O O O O O O O O O Hf Hf O O O Hf O Hf Hf Tl Tl Tl Tl O Tl O O O O Tl O Ti O Ti", "tags": "010100001110000111011110010011111110011000011100010101100011100111101110222111122111211111221222111121221221211221212112212121111211122211211112111111111111111", "positions_angstrom": [[4.026, 0.804, 6.398], [7.991, 3.99, 12.164], [7.85, 9.579, 5.552], [7.648, 6.937, 10.027], [6.425, 9.243, 6.31], [7.815, 1.216, 8.766], [9.622, 6.257, 6.227], [5.628, 2.714, 9.045], [4.666, 7.929, 10.802], [2.738, 2.58, 10.778], [1.245, 5.51, 11.889], [0.784, 2.546, 5.707], [5.471, 4.987, 5.758], [0.204, 5.222, 5.527], [9.85, 6.064, 7.846], [5.104, 7.486, 9.312], [6.849, 2.002, 9.88], [1.784, 10.074, 9.911], [6.724, 6.075, 7.819], [6.322, 6.436, 9.273], [10.354, 4.407, 9.959], [3.61, 3.899, 10.47], [0.402, 4.168, 11.473], [9.876, 7.841, 5.88], [8.093, 5.905, 5.718], [4.384, 9.503, 10.615], [2.8, 4.302, 5.646], [1.184, 4.244, 7.72], [7.463, 7.097, 11.63], [6.132, 0.952, 10.91], [1.577, 6.272, 9.387], [2.233, 2.07, 9.348], [7.253, 3.581, 13.527], [4.75, 4.041, 9.327], [5.747, 5.113, 9.992], [3.598, 0.368, 7.932], [8.024, 10.09, 8.676], [1.821, 6.706, 10.934], [5.902, 7.591, 11.828], [4.524, 2.376, 6.242], [1.084, 0.961, 6.01], [5.212, 10.276, 5.926], [9.383, 9.387, 6.122], [8.67, 9.74, 11.784], [9.611, 3.848, 12.358], [3.651, 1.464, 11.47], [1.238, 4.073, 6.108], [2.177, 0.593, 8.72], [4.113, 4.438, 7.899], [4.727, 10.194, 12.996], [6.049, 7.687, 5.911], [3.36, 7.081, 11.255], [2.629, 0.649, 5.53], [8.148, 9.649, 10.22], [4.774, 0.302, 11.48], [6.734, 9.429, 7.912], [9.28, 9.691, 7.727], [1.032, 0.646, 7.598], [7.596, 3.117, 10.83], [1.447, 2.945, 11.671], [0.929, 7.996, 11.248], [10.432, 10.447, 5.429], [4.257, 4.004, 6.342], [7.979, 0.099, 12.913], [7.722, 5.618, 12.219], [1.172, 9.588, 11.344], [10.231, 10.213, 11.644], [0.467, 5.274, 8.74], [3.26, 10.048, 13.767], [8.525, 8.136, 12.241], [2.144, 9.891, 12.594], [6.55, 6.152, 6.225], [4.093, 10.118, 23.72], [6.559, 8.699, 22.377], [1.544, 10.242, 23.833], [0.01, 3.324, 20.137], [5.291, 10.562, 20.113], [9.24, 1.522, 21.749], [3.06, 1.185, 16.566], [9.067, 10.269, 23.876], [8.395, 1.695, 23.523], [6.019, 8.577, 18.636], [-1.19, 8.567, 21.832], [5.342, 6.69, 20.141], [8.162, 5.032, 23.39], [6.745, 6.361, 15.977], [5.254, 3.19, 20.047], [0.012, 6.802, 19.986], [8.055, 3.52, 19.466], [-1.202, 5.175, 21.707], [1.655, 6.899, 23.761], [6.583, 4.847, 22.206], [1.341, 3.346, 18.398], [-0.841, 3.358, 23.67], [7.028, 6.725, 23.851], [5.315, 10.303, 22.15], [6.997, 10.109, 16.254], [0.026, 10.568, 20.001], [4.108, 8.548, 21.637], [7.59, 4.725, 15.219], [4.123, 1.643, 21.914], [1.442, 6.559, 18.476], [2.798, 8.581, 23.271], [0.488, 3.354, 22.144], [6.139, 6.697, 17.828], [1.311, 8.608, 21.857], [0.2, 10.305, 22.227], [2.051, 8.56, 18.559], [2.85, 1.395, 23.524], [4.011, 8.396, 19.595], [1.644, 10.24, 16.814], [8.22, 8.374, 23.428], [-1.032, 6.785, 23.732], [2.322, 1.477, 18.534], [1.389, 5.146, 21.916], [0.082, 4.992, 18.119], [4.376, 2.085, 24.532], [9.245, 5.158, 19.615], [7.433, 1.201, 18.705], [7.246, 3.305, 24.232], [5.524, 6.673, 22.333], [9.197, 1.759, 19.539], [6.634, 1.215, 22.802], [7.181, 3.36, 16.511], [2.918, 5.282, 23.425], [4.024, 4.98, 19.78], [2.65, 4.968, 18.124], [2.825, 10.246, 20.104], [7.894, 6.286, 18.74], [2.074, 3.359, 23.594], [4.09, 9.949, 17.313], [5.349, 4.866, 18.112], [2.679, 3.37, 20.043], [4.147, 7.111, 23.708], [1.328, 1.49, 22.002], [0.282, 6.809, 22.163], [3.894, 1.67, 19.883], [2.048, 2.924, 16.469], [4.606, 4.638, 24.212], [4.863, 1.787, 17.795], [6.046, 10.406, 17.869], [2.836, 6.712, 19.949], [6.435, 3.11, 18.352], [5.436, 3.152, 23.292], [8.945, 9.585, 15.106], [3.469, 5.045, 15.776], [-0.298, 2.404, 15.328], [0.171, 6.752, 14.418], [3.116, 0.916, 14.598], [8.738, 8.629, 19.266], [3.212, 8.787, 14.78], [1.536, 7.189, 16.515], [4.068, 5.16, 21.818], [9.463, 4.854, 15.243], [6.316, 1.288, 14.434], [4.077, 7.359, 17.483], [1.488, 10.315, 18.87], [-0.237, 1.99, 17.941], [2.847, 8.529, 16.601]]}, "run_times": ["melt and quench of 2 cells with the learned potential PET-MAD, 64 runs (159 atoms): 1,997 to 5,311 s each on 4 vCPUs (AMD EPYC, Intel Xeon).", "r²SCAN relaxation, 125 runs (159 atoms): 112 to 1,273 s each on 16 vCPUs (AMD EPYC, Intel Xeon).", "HSE06 single point, 4 runs (159 atoms): 459 to 720 s each on 16 vCPUs (AMD EPYC)."]}